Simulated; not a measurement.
{"formula": "Ba5Nb4O15", "space_group": "P-3m1", "property": "vacancy", "of": {"defect": "Nb vacancy", "site": ["Nb", "2c", 0, 0, 0.3169], "charge": 0}, "method": {"name": "r²SCAN supercell, relaxed in a fixed cell", "program": "dft", "known_error": "In 25 pure metals the vacancy's energy was 0.3 eV from the measured one on average and up to 1.1 eV off, and five vacancies other than O's in compounds with a gap were 0.2 to 1.1 eV too low; no alloy or metallic compound was checked, and of magnetic compounds only two oxides, whose O vacancies were 0.3 and 0.9 eV too high."}, "notes": ["Those differ slightly, which adds to the error of any difference between the runs, and can by itself fail a check.", "It is in a supercell of 72 atoms that repeats every 10.1 Å.", "In the compound the chemical potential of Nb is at most its element's, and wherever it is lower, the vacancy costs less by as much.", "Only the neutral defect was calculated, though in a crystal with a gap a charged one may cost less.", "An element's sites are numbered in the order in which the structure lists them.", "The remaining notes are on the crystal's structure and ground state.", "In a wide-gap oxide of Ti, V, Nb, Ta, Mo or W, the gap in r²SCAN is typically 0 to 15% below the measured edge of absorption, by our tests."], "values": {"formation_energy_with_its_atom_put_in_its_element_eV": 12.06, "the_same_with_no_atom_moved_eV": 18.36, "element_as": "bcc Nb (space group Im-3m)", "change_of_net_moment_muB": 1.0}, "structure": {"cell": {"a": 5.812, "c": 11.82}, "sites": [["Ba", "1a", 0, 0, 0], ["Ba", "2d", "1/3", "2/3", 0.2084], ["Ba", "2d", "1/3", "2/3", 0.5708], ["Nb", "2c", 0, 0, 0.3169], ["Nb", "2d", "1/3", "2/3", 0.8949], ["O", "3e", 0.5, 0, 0], ["O", "6i", 0.1634, 0.8366, 0.387], ["O", "6i", 0.1697, 0.8303, 0.8082]], "relaxed_in": "r²SCAN", "starting_structure": "a measured one from the Crystallography Open Database"}, "ground_state": {"method": "r²SCAN", "program": "dft", "energy_above_hull_meV_per_atom": 0, "magnetic_order": "none"}, "notes_on_the_results": {"notes": ["Of the sites that DFT relaxed, the cheapest is Nb1.", "Relaxing moves the nearest atoms: 3 O by 0.13 to 0.92 Å inwards. That counts only the distance from the site, and the whole move is up to 1.75 Å. The distances that shorten by 0.4 Å or more, to under 3.6 Å, are 2 O–O from 2.85 to 1.34 Å, 1 Ba–O from 5.03 to 3.39 Å, 1 Nb–O from 3.87 to 3.45 Å, 1 O–O from 2.85 to 2.25 Å, 1 O–O from 4.07 to 2.99 Å and 1 O–O from 4.24 to 3.05 Å.", "The crystal's gap in r²SCAN is 3.21 eV, and the vacancy leaves 1.0 empty states in it, about 1.8 eV above the valence band.", "A learned potential (PET-OMat) gave DFT its first guess. It also pushed the atoms around this vacancy to look for other minima, and the lowest that it reached in that way led DFT to the form that counts. Such a search can miss a still lower one. Five further starting structures for DFT, on one of the sites, had a new bond or two between the vacancy's anions. Those gave no clearly lower form. Also relaxed: Nb1 from a starting structure with bonded anions, 1.07 eV higher (its largest move is O's 2.86 Å, its shortest new contact is O–O at 1.33 Å and its highest filled level lies about 1.3 eV above the valence band); Nb1 from a starting structure with bonded anions, 1.13 eV higher (its largest move is O's 0.89 Å and its shortest new contact is O–O at 1.21 Å); Nb1 from a starting structure with bonded anions, 1.15 eV higher (its largest move is O's 2.42 Å, its shortest new contact is O–O at 1.33 Å and its highest filled level lies about 1.2 eV above the valence band); Nb1 from a starting structure with bonded anions, 3.11 eV higher; Nb1 from the undistorted crystal, 3.94 eV higher; Nb1 from a starting structure with bonded anions, 6.60 eV higher. A further site was relaxed only with that potential, which puts Nb2 higher, though it can misrank them."]}, "run_times": {"this_property": ["The learned potential PET-OMat, relaxations of a supercell with a vacancy (71 atoms, 2 defect positions): 2.9 min on 16 vCPUs (AMD EPYC).", "r²SCAN relaxation in a fixed cell, 15 runs (2×2×2 k-mesh): from 37 s (72 atoms, 6 steps) to 2.9 min (71 atoms, spin-polarised, 14 steps) on 16 vCPUs (AMD EPYC), summing to 24 min.", "r²SCAN single point, 13 runs (71 atoms, spin-polarised): from 27 s (2×2×2 k-mesh) to 1.8 min (3×3×3 k-mesh) on 16 vCPUs (AMD EPYC), summing to 11 min.", "r²SCAN single point, 2 runs (24 atoms): 6 s (24 k-points) and 7 s (81 k-points) on 4 vCPUs (AMD EPYC).", "r²SCAN single point (71 atoms, 2×2×2 k-mesh, spin-polarised): 2.9 min on 16 vCPUs (AMD EPYC).", "Together these used 11 vCPU-hours.", "Its runs, timed or not, include those on the perfect crystal, but not any shared ones behind its element's energy."]}}